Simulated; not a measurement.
{"material": "amorphous SiO₂/largely crystalline HfO₂ with an oxide layer of 75% Pb and 25% V", "family": "dipole layers between amorphous silica and largely crystalline hafnia", "design": {"dopant": "Pb", "codopant": "V", "share": 25}, "added_cations_1e14_per_cm2": {"Pb": 5.44, "V": 1.81}, "method": "Learned potentials made this structure. NEP89 quenched the two films, and PET-MAD relaxed them, and then, with every mass set to 25 u, melted the middle of the stack at 5000 K, held it at 3200 K for 4.5 ps, cooled it to 1400 K in 9 ps and then to 100 K, and relaxed it. r²SCAN at 500 eV (PAW, Γ point, dipole correction) then relaxed it for up to 12 steps, towards 0.12 eV/Å. Atoms tagged 0 stayed where the potentials put them, and those tagged 2 moved as one body. The undoped stacks' and crystalline oxides' values were calculated beforehand in the DFT code, with the same PAW files. A threshold shift is the vacuum step of a blank, which is the same stack with a layer of HfO₂, less this stack's.", "check_against_measurements": "This method missed its check: for six elements, differences between mean shifts were 0.32 V off, where 0.25 was allowed and predicting no change gives 0.44. That supports a large change's direction, and not its size. The other quantities are unchecked. No measured shift was compared for Pb. No measured shift was compared for V.", "limits": "There is no silicon channel, gate metal or fixed charge, and the layer was put at the interface by hand. The potentials have no explicit long-range electrostatics. PET-MAD's energies favour large dipoles more than r²SCAN's do, so it probably exaggerates differences between layers. The slab's free faces can set its gap. The melt's height is fixed by an assumed volume for each oxide, which the added thickness mostly repeats.", "note": "This is one small glass. Its step scatters from glass to glass by 0.6 to 1.2 V, depending on the layer, so only the mean of many is a prediction. A state's shares are as the DFT code divides it among the atoms, and another division would give other shares.", "zero_of_the_shifts": "The blank only adds HfO₂ to HfO₂, which should shift nothing, yet its vacuum step lies 0.26 ± 0.05 V from that of the stack with no layer, for an unknown cause. So the zero of these shifts is unsure by about that much, and those from the blank were mostly more negative than the measured ones.", "threshold_shift_of_all_cells_V": {"mean": -0.784, "standard_error": 0.07, "cells": 127, "mean_from_the_stack_with_no_layer": -0.523}, "r2SCAN": {"vacuum_step_hafnia_less_silica_eV": -0.426, "slab_gap_eV": 2.725, "highest_filled_state_shares": {"Si": 0.0, "O": 0.76, "Hf": 0.05, "Pb": 0.19, "V": 0.0}, "lowest_empty_state_shares": {"Si": 0.01, "O": 0.28, "Hf": 0.02, "Pb": 0.05, "V": 0.64}, "threshold_shift_V": -1.549, "largest_force_left_eV_per_angstrom": 0.072, "dopants": {"Pb": {"effective_coordination_number": 3.45, "oxygen_bond_angstrom": 2.372, "share_of_its_oxygens_on_Si": 0.25, "share_of_its_oxygens_on_Hf": 0.7}, "V": {"effective_coordination_number": 3.83, "oxygen_bond_angstrom": 1.708, "share_of_its_oxygens_on_Si": 0.25, "share_of_its_oxygens_on_Hf": 0.62}}, "Si_O_Si_bridges": 46, "oxygens_on_one_Si": 5, "O_O_bonds": 0}, "structure_from_the_learned_potentials": {"cell_angstrom": [10.5, 10.5, 30.0], "elements": "Si Si O O O Si O Si Si O O Si O O Si O O O O O O Si O O Si Si Si Si O O O Si O O O O Si O Si O O O O O Si O O O Si O O Si O Si O O Si O O O Si O Si O O O O O Si O Si O O O O Hf O Hf O Hf O O Hf O Hf Hf O O Hf O O O Hf O Hf O Hf O O O Hf O Hf O Hf Hf O Hf O O O O O O O O O O O O Hf O O O O Hf Hf O O Hf O O O Hf Hf Hf O Hf O O Hf O O O O O Pb O Pb Pb O Pb V Pb O Pb O V O O O O O", "tags": "0110110001000111101101101011110110011101111111001001001110100000110001002121111122221222211212122111112211122121112121212212121212222122211122111111111111111111111", "positions_angstrom": [[5.265, 9.789, 6.348], [7.599, 5.724, 9.368], [1.52, 6.646, 13.343], [4.364, 3.748, 6.753], [8.649, 5.201, 10.483], [1.484, 5.135, 12.837], [2.082, 4.79, 7.404], [4.171, 7.804, 8.361], [0.012, 1.104, 7.075], [4.489, 10.234, 11.669], [4.382, 6.175, 8.081], [0.307, 8.926, 6.083], [2.952, 1.602, 7.558], [8.082, 1.33, 12.833], [9.569, 8.429, 11.496], [7.952, 3.856, 12.906], [6.357, 4.336, 15.028], [5.263, 8.869, 7.726], [9.56, 2.851, 11.046], [9.348, 9.749, 12.4], [6.665, 4.502, 8.874], [4.481, 8.591, 11.448], [1.788, 2.93, 9.312], [0.81, 10.486, 6.187], [8.644, 0.0, 13.667], [8.231, 9.89, 6.32], [1.772, 8.227, 12.783], [6.946, 7.041, 11.842], [2.981, 4.632, 12.445], [2.05, 10.114, 12.521], [0.596, 0.721, 8.573], [6.545, 4.427, 13.436], [0.969, 4.371, 14.149], [3.448, 6.298, 5.712], [4.139, 8.991, 5.422], [8.485, 7.391, 12.185], [3.03, 0.508, 11.612], [6.959, 2.605, 10.769], [2.056, 1.378, 8.891], [3.337, 7.946, 12.358], [9.235, 8.379, 9.91], [1.368, 8.742, 14.339], [6.67, 6.677, 10.289], [5.364, 3.476, 12.864], [10.008, 4.329, 10.477], [3.364, 2.034, 12.042], [1.498, 8.148, 5.292], [10.365, 4.466, 8.88], [8.173, 2.623, 11.867], [6.758, 9.815, 5.662], [2.825, 8.132, 7.503], [5.932, 3.368, 9.764], [8.307, 6.558, 8.173], [2.994, 7.885, 5.895], [4.164, 8.131, 9.935], [2.689, 0.486, 10.042], [4.014, 3.531, 11.966], [8.932, 0.849, 6.712], [0.641, 8.125, 11.601], [9.318, 9.075, 5.394], [3.603, 5.219, 6.973], [0.397, 2.699, 6.964], [4.455, 2.186, 7.36], [5.073, 0.924, 6.522], [4.627, 3.957, 10.531], [0.592, 4.936, 11.488], [5.297, 2.321, 8.758], [10.45, 8.149, 7.502], [1.056, 3.74, 8.073], [5.949, 8.294, 12.034], [9.045, 8.014, 8.331], [8.076, 9.159, 7.753], [2.069, 5.702, 24.648], [0.548, 1.725, 18.666], [9.064, 5.702, 24.644], [10.22, 0.749, 16.867], [9.142, 9.697, 20.955], [3.578, 5.85, 20.653], [6.176, 5.419, 18.385], [7.449, 0.442, 20.541], [9.058, 2.893, 24.704], [2.063, 0.452, 24.654], [0.315, 1.744, 24.282], [0.319, 0.49, 22.698], [1.579, 3.027, 15.451], [9.071, 9.581, 23.184], [9.069, 0.453, 24.656], [0.315, 3.216, 22.896], [3.816, 6.992, 24.28], [6.685, 2.077, 19.641], [0.507, 4.551, 18.976], [5.566, 8.142, 24.707], [5.48, 3.618, 19.189], [5.562, 0.452, 24.64], [9.086, 8.832, 18.792], [7.324, 0.485, 22.698], [2.067, 4.33, 23.177], [9.478, 7.064, 19.68], [2.056, 4.504, 21.049], [2.158, 9.76, 21.023], [3.709, 0.661, 20.619], [3.732, 10.057, 18.91], [9.062, 4.327, 23.178], [7.302, 5.738, 22.698], [0.211, 5.726, 20.532], [2.386, 8.578, 19.214], [1.918, 1.787, 20.757], [5.559, 4.332, 23.181], [2.069, 2.894, 24.705], [9.56, 0.252, 14.949], [2.066, 8.144, 24.706], [0.551, 9.503, 18.947], [1.862, 7.033, 20.433], [5.542, 10.296, 21.102], [7.321, 8.462, 22.895], [9.16, 1.722, 20.678], [5.562, 5.7, 24.659], [10.329, 2.574, 16.215], [3.804, 0.483, 22.693], [2.409, 3.211, 17.194], [5.567, 9.573, 23.177], [5.559, 2.892, 24.705], [1.685, 1.415, 14.283], [3.817, 8.458, 22.887], [4.069, 5.396, 16.139], [3.811, 1.743, 24.274], [2.037, 3.194, 19.152], [3.813, 3.206, 22.88], [5.392, 4.658, 20.991], [7.316, 6.991, 24.282], [0.319, 8.462, 22.885], [0.321, 5.739, 22.693], [7.309, 3.212, 22.886], [0.318, 0.59, 20.454], [0.319, 6.996, 24.276], [2.068, 9.58, 23.179], [3.821, 5.735, 22.696], [4.613, 6.571, 17.734], [3.64, 4.858, 18.913], [9.029, 4.678, 21.023], [7.312, 1.746, 24.276], [9.071, 8.142, 24.708], [8.781, 0.357, 18.148], [2.629, 7.546, 17.475], [4.297, 7.419, 19.583], [7.283, 9.757, 14.234], [5.682, 10.118, 17.678], [3.776, 10.172, 14.879], [0.933, 7.089, 16.036], [8.983, 3.212, 19.026], [1.54, 10.368, 16.401], [5.514, 0.725, 13.83], [4.805, 3.883, 15.863], [7.23, 6.474, 20.48], [6.422, 5.945, 12.91], [7.552, 7.697, 15.479], [7.14, 9.261, 19.253], [2.114, 10.352, 14.794], [3.798, 2.953, 14.912], [5.364, 2.993, 17.173], [5.758, 7.971, 16.856], [3.975, 2.348, 19.545], [9.286, 8.237, 16.885]]}, "structure_after_r2SCAN": {"cell_angstrom": [10.5, 10.5, 30.0], "elements": "Si Si O O O Si O Si Si O O Si O O Si O O O O O O Si O O Si Si Si Si O O O Si O O O O Si O Si O O O O O Si O O O Si O O Si O Si O O Si O O O Si O Si O O O O O Si O Si O O O O Hf O Hf O Hf O O Hf O Hf Hf O O Hf O O O Hf O Hf O Hf O O O Hf O Hf O Hf Hf O Hf O O O O O O O O O O O O Hf O O O O Hf Hf O O Hf O O O Hf Hf Hf O Hf O O Hf O O O O O Pb O Pb Pb O Pb V Pb O Pb O V O O O O O", "tags": "0110110001000111101101101011110110011101111111001001001110100000110001002121111122221222211212122111112211122121112121212212121212222122211122111111111111111111111", "positions_angstrom": [[5.265, 9.789, 6.348], [7.567, 5.749, 9.356], [1.532, 6.764, 13.34], [4.364, 3.748, 6.753], [8.614, 5.25, 10.473], [1.444, 5.29, 12.741], [2.082, 4.79, 7.404], [4.171, 7.804, 8.361], [0.012, 1.104, 7.075], [4.476, 10.33, 11.665], [4.382, 6.175, 8.081], [0.307, 8.926, 6.083], [2.952, 1.602, 7.558], [8.079, 1.472, 12.908], [9.521, 8.491, 11.491], [7.865, 3.978, 12.962], [6.174, 4.604, 15.018], [5.263, 8.869, 7.726], [9.575, 2.989, 11.155], [9.168, 9.838, 12.299], [6.665, 4.502, 8.874], [4.466, 8.686, 11.429], [1.792, 2.93, 9.303], [0.81, 10.486, 6.187], [8.583, 0.069, 13.637], [8.231, 9.89, 6.32], [1.768, 8.367, 12.822], [6.909, 7.118, 11.786], [2.929, 4.738, 12.361], [2.035, 10.209, 12.545], [0.596, 0.721, 8.573], [6.438, 4.553, 13.433], [0.755, 4.467, 13.924], [3.448, 6.298, 5.712], [4.139, 8.991, 5.422], [8.452, 7.422, 12.16], [3.007, 0.583, 11.622], [6.968, 2.672, 10.801], [2.056, 1.378, 8.891], [3.329, 8.07, 12.364], [9.252, 8.383, 9.895], [1.375, 8.857, 14.389], [6.646, 6.748, 10.227], [5.289, 3.544, 12.881], [9.996, 4.425, 10.474], [3.301, 2.12, 12.027], [1.498, 8.148, 5.292], [10.365, 4.466, 8.88], [8.159, 2.751, 11.932], [6.758, 9.815, 5.662], [2.825, 8.132, 7.503], [5.926, 3.378, 9.772], [8.307, 6.558, 8.173], [2.994, 7.885, 5.895], [4.131, 8.178, 9.926], [2.683, 0.503, 10.048], [3.962, 3.609, 11.948], [8.932, 0.849, 6.712], [0.594, 8.27, 11.672], [9.318, 9.075, 5.394], [3.603, 5.219, 6.973], [0.397, 2.699, 6.964], [4.455, 2.186, 7.36], [5.073, 0.924, 6.522], [4.618, 3.983, 10.515], [0.603, 5.172, 11.35], [5.297, 2.321, 8.758], [10.45, 8.149, 7.502], [1.056, 3.74, 8.073], [5.953, 8.4, 11.964], [9.045, 8.014, 8.331], [8.076, 9.159, 7.753], [1.488, 6.23, 24.603], [0.066, 2.151, 18.553], [8.484, 6.229, 24.6], [10.013, 0.942, 16.804], [8.602, 10.223, 20.898], [3.019, 6.331, 20.602], [5.688, 5.851, 18.366], [6.881, 0.945, 20.539], [8.477, 3.42, 24.659], [1.483, 0.979, 24.609], [-0.265, 2.271, 24.237], [-0.261, 1.017, 22.654], [1.33, 3.234, 15.332], [8.491, 10.108, 23.14], [8.489, 0.98, 24.611], [-0.266, 3.744, 22.851], [3.236, 7.519, 24.235], [6.169, 2.554, 19.577], [-0.058, 4.976, 18.906], [4.986, 8.669, 24.662], [4.952, 4.079, 19.185], [4.982, 0.979, 24.596], [8.543, 9.296, 18.708], [6.744, 1.012, 22.653], [1.487, 4.857, 23.132], [8.994, 7.59, 19.689], [1.493, 4.999, 20.992], [1.587, 10.234, 20.934], [3.15, 1.123, 20.559], [3.218, 10.504, 18.857], [8.481, 4.854, 23.134], [6.722, 6.266, 22.653], [-0.344, 6.17, 20.475], [1.856, 9.033, 19.12], [1.364, 2.284, 20.7], [4.979, 4.859, 23.136], [1.488, 3.421, 24.66], [9.582, 0.187, 14.871], [1.486, 8.671, 24.661], [0.009, 10.003, 18.799], [1.305, 7.504, 20.321], [4.971, 10.793, 21.062], [6.74, 8.99, 22.85], [8.631, 2.203, 20.457], [4.981, 6.227, 24.614], [10.059, 2.684, 15.95], [3.224, 1.01, 22.648], [1.916, 3.689, 17.115], [4.987, 10.101, 23.132], [4.979, 3.419, 24.66], [1.673, 1.528, 14.328], [3.237, 8.986, 22.842], [3.835, 5.838, 16.049], [3.231, 2.27, 24.229], [1.521, 3.672, 19.071], [3.233, 3.734, 22.835], [4.825, 5.132, 20.959], [6.735, 7.519, 24.237], [-0.261, 8.99, 22.84], [-0.26, 6.267, 22.648], [6.729, 3.739, 22.841], [-0.21, 1.07, 20.398], [-0.261, 7.523, 24.231], [1.488, 10.107, 23.134], [3.24, 6.263, 22.651], [4.154, 7.017, 17.712], [3.12, 5.322, 18.862], [8.436, 5.203, 20.955], [6.732, 2.273, 24.231], [8.491, 8.669, 24.663], [8.331, 0.673, 17.714], [2.133, 7.881, 17.435], [3.761, 7.888, 19.539], [7.18, 9.911, 14.207], [5.175, 10.613, 17.595], [3.723, 10.338, 15.014], [0.555, 7.29, 15.995], [8.516, 3.556, 18.685], [1.428, 10.534, 16.491], [5.454, 0.846, 13.859], [4.553, 4.309, 15.807], [6.77, 6.876, 20.423], [6.296, 6.02, 12.792], [7.108, 7.89, 15.555], [6.642, 9.865, 19.199], [2.047, 10.484, 14.911], [3.529, 3.385, 14.876], [4.941, 3.431, 17.173], [5.343, 8.42, 16.91], [3.441, 2.796, 19.484], [8.781, 8.412, 16.926]]}, "run_times": ["melt and quench of 2 cells with the learned potential PET-MAD, 64 runs (163 atoms): 3,244 to 5,828 s each on 4 vCPUs (AMD EPYC, Intel Xeon).", "r²SCAN relaxation, 127 runs (163 atoms): 108 to 819 s each on 16 vCPUs (AMD EPYC, Intel Xeon).", "HSE06 single point, 4 runs (163 atoms): 756 to 891 s each on 16 vCPUs (AMD EPYC)."]}